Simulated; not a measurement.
{"formula": "Ba3Bi4O", "space_group": "P2_1/c", "property": "band gap under pressure", "method": {"name": "r²SCAN+rVV10, from cells of slightly less and more volume with the shape and atoms relaxed, at 0 K", "program": "dft", "known_error": "In our tests of r²SCAN on nine mostly stiff crystals without moments, the gap's dE/d ln V was on average 1.0 eV from the measured one and its dE/dP 7 meV per GPa, though a soft crystal's error per GPa can be many times that."}, "notes": ["The remaining notes are on the crystal's structure and ground state.", "The ground state's band edges weren't searched for again with spin–orbit coupling, so its gap with that may be too wide. The ground state's two gaps alone don't show whether spin–orbit coupling has inverted the bands.", "Without spin–orbit coupling, the gap in r²SCAN+rVV10 of a compound of Pb, Bi or Po can be far wider than the real one, as it is in PbTe and Bi₂Te₃."], "caution": "Some of these results are doubtful; see the notes after them.", "values": {"gap_slope_with_pressure_meV_per_GPa": null, "gap_slope_with_log_volume_eV": null, "least_direct_gap_slope_with_log_volume_eV": null, "hydrostatic_bulk_modulus_GPa": 28.7}, "structure": {"cell": {"a": 7.195, "b": 13.125, "c": 13.032, "beta": 112.5}, "sites": [["Ba", "4e", 0.1199, 0.0431, 0.2179], ["Ba", "4e", 0.2938, 0.2444, 0.9664], ["Ba", "4e", 0.3016, 0.5539, 0.0489], ["Bi", "4e", 0.1449, 0.1628, 0.68], ["Bi", "4e", 0.2218, 0.6661, 0.554], ["Bi", "4e", 0.2254, 0.7428, 0.775], ["Bi", "4e", 0.4288, 0.4861, 0.3584], ["O", "4e", 0.3333, 0.0793, 0.4144]], "relaxed_in": "r²SCAN+rVV10", "starting_structure": "a guess, made by putting other elements into another crystal's structure, and relaxing or resizing it with learned potentials"}, "ground_state": {"method": "r²SCAN+rVV10", "program": "dft", "energy_above_hull_meV_per_atom": 0, "band_gap_eV": 0.07, "band_gap_with_spin_orbit_eV": 0.08, "magnetic_order": "none"}, "notes_on_the_results": {"notes": ["With 1% less and more volume (steps of 0.01 in ln V), and the shape and atoms relaxed, the pressure changes by +0.29 and −0.28 GPa, which is a bulk modulus of 28.7 GPa. Each 1% of volume changes a by 0.46%, b by 0.48% and c by 0.10%, and the angles too.", "The r²SCAN+rVV10 gap changes by 0 meV when squeezed and by +7 meV when stretched. Those make no single slope. The squeezed side alone gives a dE/d ln V of 0.04 eV and the stretched side 0.72, and neither counts as a result.", "The least direct gap changes by +3 meV when squeezed and by +3 meV when stretched. Those make no single slope. The squeezed side alone gives a dE/d ln V of −0.32 eV and the stretched side 0.33, and neither counts as a result.", "Spin–orbit coupling may invert the bands, and these values, which leave it out, could then be far off."]}, "run_times": {"this_property": ["r²SCAN+rVV10 relaxation in a fixed cell, 9 runs (32 atoms, 45 k-points): from 37 s (1 step) to 2.2 min (6 steps) on 16 vCPUs (AMD EPYC), summing to 13 min.", "r²SCAN+rVV10 single point with band energies, 3 runs (32 atoms, 24 k-points, bands at 64 k-points): 54 s to 2.5 min each on 16 vCPUs (AMD EPYC), summing to 4.6 min.", "Together these used 4.6 vCPU-hours."]}}